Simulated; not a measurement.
{"formula": "Dy2O3", "space_group": "Ia-3", "property": "point defect", "of": {"defect": "O vacancy"}, "method": {"name": "DD-RSH-CAM supercell at one k-point, with the atoms relaxed from where r²SCAN left them after a search in PBEsol, and corrected for its size, with r²SCAN's changes of energy in a larger supercell of 160 atoms", "program": "VASP 6.6.1, with our DFT code for the band gap and the permittivities, and pydefect 0.10.1 for the correction", "known_error": "Seven anion vacancies' levels were 0.2 eV from measured ones on average; those tests had no larger supercell and no relaxation in the hybrid."}, "notes": ["Charges from +2 to −2 were calculated, in a supercell of 80 atoms whose images lie 10.6 Å apart. There, at one mean-value k-point, away from Γ, VASP relaxed nine defect structures with PBEsol, and then, with r²SCAN, the best at each charge that the defect held. A relaxation stops, often at its first step in the second functional, once it is predicted to gain under 4 meV more in the first or 8 meV in the second, and that gain is counted. One that runs out of steps may have up to 50 meV left. The size correction (after Kumagai and Oba) uses a static permittivity of 12.8.", "In our tests on nine oxides of Zn, Cd or main-group metals, DD-RSH-CAM's gap was always wider than the measured one, by 0.7 eV on average. So this gap may be too wide, and levels may lie nearer one edge or both than is given.", "The remaining notes are on the crystal's structure and ground state.", "Dy is calculated as trivalent, with its 4f electrons held in the core, so their moment and levels are left out. Its PAW file is pslibrary's, regenerated with an added f projector that was set by agreement with VASP.", "The gap in r²SCAN is usually too narrow, but the 4f levels that are left out, above all Pr's and Tb's, can really lie inside a wide gap, and make the real one narrower still."], "caution": "Some of these results are doubtful; see the notes after them.", "values": {"host_band_gap_eV": 6.91, "stable_charges": [2, 1, 0, -1, -2], "transition_levels": [{"charges": "+2/+1", "above_valence_band_eV": 4.14, "below_conduction_band_eV": 2.77}, {"charges": "+1/0", "above_valence_band_eV": 5.25, "below_conduction_band_eV": 1.66}, {"charges": "0/-1", "above_valence_band_eV": 6.38, "below_conduction_band_eV": 0.53}, {"charges": "-1/-2", "above_valence_band_eV": 6.79, "below_conduction_band_eV": 0.12}], "capture_of_a_carrier": {"charge_before": 1, "captures": "hole", "zero_phonon_line_eV": 4.14, "relaxation_energy_eV": 0.99, "mean_phonon_energy_meV": 49, "huang_rhys_factor": 20.2, "classical_barrier_to_nonradiative_capture_eV": 2.52, "emission_peak_if_radiative_eV": 3.15, "emission_width_at_300_K_eV": 0.6}}, "structure": {"cell": {"a": 10.598}, "sites": [["Dy", "8a", 0, 0, 0], ["Dy", "24d", 0.2825, 0, 0.25], ["O", "48e", 0.0986, 0.141, 0.6295]], "relaxed_in": "r²SCAN", "starting_structure": "a calculated one from the Materials Project"}, "ground_state": {"method": "r²SCAN", "program": "our DFT code", "energy_above_hull_meV_per_atom": 0, "magnetic_order_without_4f_moments": "none"}, "notes_on_the_results": {"notes": ["VASP then relaxed the perfect cell and five of the defect's structures in DD-RSH-CAM, on the same lattice. The perfect cell's atoms moved by up to 0.02 Å, which gained 0.08 eV, and the defect's structures were given the same moves beforehand. The valence-band top is the perfect cell's highest level, moved by r²SCAN's step from its k-point to the true top. The gap of 6.91 eV is DD-RSH-CAM's by our DFT code on r²SCAN's structure, plus the 0.02 eV by which relaxing widened it at the cell's k-point. The 4f electrons of Dy are held in the core, so any band edge, level or trapping that they would bring is left out. DD-RSH-CAM's share of exact exchange falls from 100% at short range to 26% at long range, which is the inverse of the crystal's electronic permittivity, and is half way between at 0.4 Å.", "With r²SCAN, VASP also relaxed the states that are stable or nearly so in a larger supercell, of 160 atoms whose images lie 15.0 Å apart, and corrected them likewise. That changed their energies by +0.01 eV at +2, 0.00 eV at +1, 0.00 eV at 0 and +0.02 eV at −1. DD-RSH-CAM wasn't run in that cell, and its energies at those charges are given the same changes.", "As the Fermi level rises through the gap, the defect's charge goes from +2 to +1, then 0, then −1, then −2. (+2/+1) lies 4.14 eV above the valence-band top and 2.77 eV below the conduction-band bottom. (+1/0) lies 5.25 eV above the valence-band top and 1.66 eV below the conduction-band bottom. (0/−1) lies 6.38 eV above the valence-band top and 0.53 eV below the conduction-band bottom. (−1/−2) lies 6.79 eV above the valence-band top and 0.12 eV below the conduction-band bottom.", "Counting from the valence-band top, the study from r²SCAN's energies, in HSE06's gap of 5.5 eV, has (+2/+1) at 2.97 eV; (+1/0) at 4.16 eV; (0/−1) at 5.28 eV. That puts (+2/+1) 2.51 eV, (+1/0) 1.32 eV and (0/−1) 0.20 eV below HSE06's conduction-band bottom.", "At a charge of +2, its 4 nearest Dy (at first 2.26 to 2.31 Å away) move about 0.25 Å outwards. At a charge of +1, with one unpaired electron and 77% of the atoms' spin on four Dy, its 4 nearest Dy (at first 2.26 to 2.31 Å away) move about 0.15 Å outwards. At a charge of 0, its 4 nearest Dy (at first 2.26 to 2.31 Å away) move about 0.05 Å outwards. At a charge of −1, with one unpaired electron and 43% of the atoms' spin on two Dy, its 4 nearest Dy (at first 2.26 to 2.31 Å away) move about 0.05 Å outwards. At a charge of −2, its 4 nearest Dy (at first 2.26 to 2.31 Å away) move about 0.05 Å outwards.", "The defect's own relaxation in DD-RSH-CAM gained 0.05 eV at +2, 0.06 eV at +1, 0.02 eV at 0, 0.03 eV at −1 and 0.15 eV at −2.", "At a charge of +1 the defect can capture a hole from the valence-band top, which frees 4.14 eV. The atoms then move, by 3.1 amu^½ Å in mass-weighted distance, and give 0.99 eV to phonons, so the emission peaks at 3.15 eV. Of that relaxation, 0.34 eV is the correction for the cell's size, mostly for the ions' polarisation beyond it. The motion and its forces are only those within the cell. By the forces that set off that motion, the phonons' mean energy is 49 meV, and so the Huang–Rhys factor is 20. That makes the band 0.52 eV wide at half its height in the cold, and 0.60 eV at 300 K. The two states' parabolas cross 2.5 eV up, which is the classical barrier to capture without light. Any error in DD-RSH-CAM's gap passes into these energies. Stiff modes rule the phonons' mean energy, so the Huang–Rhys factor is a lower bound. This hybrid's light wasn't checked against measurement.", "That near the conduction-band bottom, and at so high a charge, (−1/−2) may not lie in the gap at all, given the error of the correction for the cell's size.", "The remaining notes are on the crystal's structure and ground state.", "Only estimates put some other structures of this formula higher, so one may still be lower. They rest partly on a stored DFT result in VASP's r²SCAN+rVV10, shifted by a fit to the scale of our DFT code's r²SCAN, and partly on a structure that a learned potential relaxed, and DFT didn't."]}, "run_times": {"this_property": ["Our DFT code, r²SCAN DFPT permittivity and Born charges with their ground state (40 atoms, 3×3×3 k-mesh): 87 s on 16 vCPUs (AMD EPYC).", "Our DFT code, RPA@r²SCAN dielectric matrix at one q-point with its ground state (40 atoms, 1 k-point, 2,483 empty bands, 100 eV screening cutoff): 50 s on 16 vCPUs (AMD EPYC).", "Our DFT code, DD-RSH-CAM single point (40 atoms, 2×2×2 k-mesh): 90 s on 16 vCPUs (AMD EPYC).", "Our DFT code, DD-RSH-CAM's screened stand-in single point with band energies (40 atoms, 2×2×2 k-mesh, bands at 2 k-points): 3.1 min on 16 vCPUs (AMD EPYC).", "Our DFT code, r²SCAN single point (40 atoms, 3×3×3 k-mesh): 10 s on 4 vCPUs (AMD EPYC).", "Our DFT code, HSE06 single point with band energies (40 atoms, 2×2×2 k-mesh, bands at 2 k-points): 2.6 min on 16 vCPUs (AMD EPYC).", "Our DFT code, r²SCAN single point with band energies (40 atoms, 32 k-points, bands at 4 k-points): 18 s on 4 vCPUs (AMD EPYC).", "Our DFT code, r²SCAN DFPT Γ-point phonons, permittivity and Born charges with their ground state (40 atoms, 3×3×3 k-mesh): 9.3 min on 16 vCPUs (AMD EPYC).", "pydefect, finite-size charge corrections, 20 runs: 2 to 4 s each on 4 vCPUs (AMD EPYC), summing to 53 s.", "Its runs, timed or not, include those on the perfect crystal, and the semilocal search for the defect's structures."]}}